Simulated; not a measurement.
{"formula": "EuMg2As2", "space_group": "P-3m1", "property": "band gap", "method": {"name": "HSE06, without phonons or spin–orbit coupling", "program": "our DFT code", "known_error": "In our tests on three rock-salt chalcogenides of divalent europium, HSE06's gap was 1 to 1.5 eV narrower than the measured one, and we have no test on its other compounds."}, "notes": ["The least direct gap is taken within one spin.", "With divalent europium this gap depends on the code: VASP's is usually about 0.3 eV narrower than our DFT code's.", "HSE06 with spin–orbit coupling isn't set up here for magnets.", "The remaining notes are on the crystal's structure and ground state.", "r²SCAN can make the volume of a compound of divalent Eu 5% too small.", "r²SCAN can choose the wrong magnetic order in a metal."], "caution": "The crystal's structure or ground state is in some doubt; see the notes after the results.", "structure": {"cell": {"a": 4.388, "c": 7.263}, "sites": [["Eu", "1a", 0, 0, 0], ["Mg", "2d", "1/3", "2/3", 0.3688], ["As", "2d", "1/3", "2/3", 0.7431]], "relaxed_in": "r²SCAN", "starting_structure": "a calculated one from the Materials Project"}, "values": {"band_gap_eV": 1.03, "gap_type": "indirect", "valence_top_at": "Γ", "conduction_bottom_at": "M", "least_direct_gap_eV": 1.61, "least_direct_gap_at": "M", "band_gap_with_spin_orbit_eV": null}, "ground_state": {"method": "r²SCAN", "program": "our DFT code", "energy_above_hull_meV_per_atom": 0, "band_gap_eV": 0.0, "magnetic_order": "ferromagnetic", "kind_of_order_is_decided_in_this_method": false}, "notes_on_the_results": {"notes": ["Both edges belong to the majority spin.", "The structure was relaxed as a metal's, since r²SCAN leaves it no gap.", "The remaining notes are on the crystal's structure and ground state.", "The magnetic order is undecided, since the lowest states are too close to rank with confidence.", "r²SCAN puts europium's filled 4f states too high, which often closes a gap, and then makes its magnetic order unreliable. In that functional the crystal's electrons nearly fill whole bands, so the real one may well be a semiconductor."]}, "run_times": {"this_property": ["Our DFT code, HSE06 single point with band energies (5 atoms, 144 k-points, bands at 1 k-point, spin-polarised): 20 s on 16 vCPUs (Intel Xeon)."]}}